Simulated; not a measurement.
{"formula": "C12H8CuMo3N4O11", "space_group": "P-1", "property": "orbital make-up of the electronic states", "method": {"name": "r²SCAN+rVV10, with Löwdin's projections of the states", "program": "our DFT code", "known_error": "In our tests on 61 crystals, our DFT code and VASP agreed within 0.05 eV on a centre and 1 point on a share nine times in ten, but another choice of orbitals often changes a share by 10 to 60% of itself, and typically moves a centre by 0.1 eV, or by 0.3 for an early metal's d and 0.7 for a metal's p."}, "notes": ["Our DFT code projects the states on free atoms' orbitals, made orthogonal by Löwdin's method, and our own script averages over energy, so counts and shares are approximate.", "A shell's centre is the mean energy of the middle 80% of its filled states, over all its element's atoms, and its marks are the means around their 10% and 90% points. Its count includes its share of the bonds, so a formally empty shell has one too.", "Energies are from the valence-band top, and states are counted down to −12 eV. A shell may have gaps between its marks, so its centre is a mean and needn't be a level. Weight in a distant band can pull a mark far out, and the centre too.", "The shares of the highest filled and the lowest empty state are means over any states that are degenerate with them. Those within 0.3 eV can differ, since a flatter band nearby can outweigh that state.", "The rest of the states lies in shells that aren't named, such as most elements' outer s, or in no orbital, as between the atoms. Most metals' empty p shells aren't projected on, so their neighbours' counts and shares take in part of that weight.", "The remaining notes are on the crystal's structure and ground state.", "r²SCAN binds monovalent Cu in oxides too weakly against divalent Cu and the metal, by about 0.1 eV for each Cu atom in our test against measurement. So it makes Cu₂O unstable against CuO and Cu, though the real one is stable.", "Without a U, the gap in r²SCAN+rVV10 of a compound with moments on an open d shell can be several times too narrow.", "r²SCAN+rVV10 can choose the wrong magnetic order, or give one to a crystal that really has none."], "caution": "Some of these results are doubtful; see the notes after them.", "values": {"filled_shells": {"Cu 3d": {"electrons_per_atom": 9.2, "centre_eV": -2.06, "lower_mark_eV": -4.6, "upper_mark_eV": -0.4}, "Mo 4d": {"electrons_per_atom": 3.4, "centre_eV": -4.7, "lower_mark_eV": -6.3, "upper_mark_eV": -3.1}, "C 2p": {"electrons_per_atom": 2.6, "centre_eV": -5.57, "lower_mark_eV": -10.1, "upper_mark_eV": -1.7}, "O 2p": {"electrons_per_atom": 4.7, "centre_eV": -3.27, "lower_mark_eV": -6.1, "upper_mark_eV": -1.5}, "N 2p": {"electrons_per_atom": 3.3, "centre_eV": -4.82, "lower_mark_eV": -9.6, "upper_mark_eV": -1.8}, "H 1s": {"electrons_per_atom": 0.7, "centre_eV": -6.37, "lower_mark_eV": -10.3, "upper_mark_eV": -3.7}}, "shares_within_0.3_eV_of_the_valence_band_top_percent": {"Cu 3d": 52, "O 2p": 27, "N 2p": 8, "Mo 4d": 3, "C 2p": 2, "H 1s": 1, "the rest": 7}, "shares_within_0.3_eV_of_the_conduction_band_bottom_percent": {"Cu 3d": 57, "O 2p": 12, "N 2p": 12, "Mo 4d": 7, "C 2p": 2, "H 1s": 1, "the rest": 10}, "shares_of_the_highest_filled_state_percent": {"Cu 3d": 62, "O 2p": 27, "Mo 4d": 3, "N 2p": 2, "C 2p": 1, "the rest": 5}, "shares_of_the_lowest_empty_state_percent": {"Cu 3d": 57, "O 2p": 12, "N 2p": 12, "Mo 4d": 7, "C 2p": 2, "H 1s": 1, "the rest": 10}}, "structure": {"cell": {"a": 8.21, "b": 9.035, "c": 13.191, "alpha": 109.46, "beta": 93.36, "gamma": 110.21}, "sites": [["Cu", "2i", 0.0456, 0.082, 0.3169], ["Mo", "2i", 0.0456, 0.2719, 0.6097], ["Mo", "2i", 0.0482, 0.3335, 0.9411], ["Mo", "2i", 0.0973, 0.4006, 0.1984], ["C", "2i", 0.3, 0.0794, 0.8253], ["C", "2i", 0.3119, 0.0473, 0.6449], ["C", "2i", 0.3315, 0.6877, 0.6623], ["C", "2i", 0.3677, 0.1876, 0.2408], ["C", "2i", 0.3963, 0.7576, 0.8635], ["C", "2i", 0.3962, 0.6789, 0.5667], ["C", "2i", 0.4223, 0.26, 0.4283], ["C", "2i", 0.4173, 0.8391, 0.2276], ["C", "2i", 0.4272, 0.8055, 0.0351], ["C", "2i", 0.452, 0.7508, 0.7605], ["C", "2i", 0.4841, 0.1467, 0.8541], ["C", "2i", 0.4949, 0.1111, 0.667], ["O", "2i", 0.0194, 0.2713, 0.4779], ["O", "2i", 0.0244, 0.2409, 0.2516], ["O", "2i", 0.0363, 0.5721, 0.3018], ["O", "2i", 0.0532, 0.8607, 0.1674], ["O", "2i", 0.0616, 0.5293, 0.0958], ["O", "2i", 0.0738, 0.9386, 0.3966], ["O", "2i", 0.0817, 0.2512, 0.0535], ["O", "2i", 0.2568, 0.4154, 0.92], ["O", "2i", 0.2664, 0.3332, 0.6568], ["O", "2i", 0.3189, 0.4901, 0.2429], ["O", "2i", 0.479, 0.191, 0.0459], ["N", "2i", 0.2172, 0.0301, 0.7224], ["N", "2i", 0.2394, 0.7268, 0.8876], ["N", "2i", 0.2594, 0.759, 0.998], ["N", "2i", 0.3072, 0.1905, 0.3328], ["H", "2i", 0.1906, 0.6479, 0.6606], ["H", "2i", 0.217, 0.0611, 0.8846], ["H", "2i", 0.2373, 0.0078, 0.5635], ["H", "2i", 0.2693, 0.1315, 0.166], ["H", "2i", 0.2748, 0.791, 0.2087], ["H", "2i", 0.3065, 0.6247, 0.4883], ["H", "2i", 0.3669, 0.2655, 0.5015], ["H", "2i", 0.4323, 0.8772, 0.3977]], "relaxed_in": "r²SCAN+rVV10", "starting_structure": "a measured one from the Crystallography Open Database"}, "ground_state": {"method": "r²SCAN+rVV10", "program": "our DFT code", "energy_above_hull_meV_per_atom": 223, "magnetic_order": "antiferromagnetic"}, "notes_on_the_results": {"notes": ["What a shell has below the lowest energy that is counted, as in the 2s bands of N, O and F, is left out, so its count can be short. That limit may run through a band here, so the marks and centres of C 2p and H 1s may depend on it."]}, "run_times": {"this_property": ["Our DFT code, r²SCAN+rVV10 single point with density of states (78 atoms, 48 k-points, 280-point k-mesh for the density of states, spin-polarised): 37 min on 16 vCPUs (AMD EPYC)."]}}